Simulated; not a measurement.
{"formula": "YTeO4F", "space_group": "C2/m", "property": "phonon spectrum", "method": {"name": "harmonic phonons by finite displacements in r²SCAN", "program": "The DFT code for the forces and phonopy 4.13 for the interpolation, with our own scripts for the force constants and sums", "known_error": "In our tests of r²SCAN on insulators without moments, the highest optical frequency at Γ, without any longitudinal shift, was typically 1.3% from the measured one (91 crystals) and the entropy at 298 K 1.2% (62), with nine in ten within about 6 and 4%, but one soft polar mode was 30% too low."}, "notes": ["The force constants are from frozen waves at 6 distinct wavevectors, on a superlattice that is at least 11 Å across. One further wave was calculated apart, and the interpolation doesn't use it.", "The LO–TO splitting is from Born charges and ε∞ found by perturbation theory with r²SCAN.", "The optical frequencies at Γ are without the shift of the longitudinal modes.", "The sums over the modes are given whether or not the crystal survives to each temperature, and leave out anharmonicity and thermal expansion.", "An instability between the calculated wavevectors could be missed, as could a weak one to a uniform strain.", "The Debye temperature is that of a Debye spectrum with the same mean frequency, and can lie far from the usual one, which rests on the sound waves.", "Wavevectors q are in the reciprocal axes of the conventional cell.", "The values leave out spin–orbit coupling.", "The remaining notes are on the crystal's structure and ground state.", "The gap in r²SCAN is typically 20 to 30% too narrow, by our tests."], "caution": "Some of these results are doubtful; see the notes after them.", "values": {"has_imaginary_modes": null, "highest_frequency_cm-1": 919, "optical_frequencies_at_gamma_cm-1": [61, 63, 65, 95, 97, 122, 126, 139, 140, 143, 175, 176, 185, 204, 223, 235, 235, 236, 252, 265, 293, 294, 296, 307, 310, 321, 356, 368, 412, 421, 439, 765, 799, 816, 840, 845, 846, 858, 873], "highest_longitudinal_frequency_at_gamma_cm-1": 919, "frequencies_at_zone_boundary_cm-1": {"q = (0, 0, 1/2)": [9, 52, 60, 63, 71, 83, 88, 107, 112, 125, 143, 147, 162, 163, 166, 170, 210, 221, 233, 241, 250, 258, 279, 279, 294, 298, 313, 318, 351, 351, 372, 410, 421, 475, 766, 798, 827, 837, 846, 851, 860, 907], "q = (1, 0, 0)": [34, 49, 73, 74, 86, 93, 96, 117, 120, 138, 139, 139, 144, 167, 170, 180, 212, 217, 231, 239, 242, 253, 265, 274, 296, 308, 318, 319, 334, 356, 398, 414, 425, 427, 764, 803, 837, 842, 846, 851, 861, 895], "q = (1, 0, 1/2)": [36, 68, 81, 84, 92, 107, 119, 120, 130, 134, 134, 140, 148, 160, 167, 167, 202, 221, 229, 236, 247, 261, 265, 275, 293, 305, 311, 335, 346, 353, 389, 414, 423, 424, 766, 801, 820, 845, 846, 849, 879, 892], "q = (1/2, 1/2, 0)": [49, 58, 65, 92, 96, 102, 106, 109, 117, 120, 143, 144, 157, 177, 188, 191, 209, 210, 219, 222, 246, 256, 257, 285, 298, 300, 312, 326, 336, 348, 402, 412, 424, 445, 799, 816, 829, 832, 845, 848, 857, 898], "q = (1/2, 1/2, 1/2)": [60, 68, 78, 82, 93, 106, 109, 110, 120, 129, 134, 138, 160, 190, 190, 198, 201, 206, 215, 225, 234, 256, 271, 290, 294, 303, 307, 324, 348, 359, 388, 416, 420, 433, 794, 796, 824, 839, 848, 850, 881, 883]}, "dispersion_cm-1": {"(ζ, 0, 0)": {"ζ = 0": [0, 0, 0, 61, 63, 65, 95, 97, 122, 126, 139, 140, 143, 175, 185, 190, 205, 223, 235, 236, 252, 253, 265, 293, 296, 307, 310, 315, 329, 356, 399, 412, 421, 471, 765, 799, 826, 840, 846, 847, 858, 915], "ζ = 1/2*": [24, 46, 55, 75, 89, 95, 97, 106, 109, 119, 129, 140, 146, 156, 174, 197, 209, 219, 220, 231, 256, 259, 261, 284, 301, 304, 315, 317, 340, 348, 405, 411, 424, 451, 765, 801, 832, 841, 846, 850, 858, 906], "ζ = 1": [34, 49, 73, 74, 86, 93, 96, 117, 120, 138, 139, 139, 144, 167, 170, 180, 212, 217, 231, 239, 242, 253, 265, 274, 296, 308, 318, 319, 334, 356, 398, 414, 425, 427, 764, 803, 837, 842, 846, 851, 861, 895]}, "(0, ζ, 0)": {"ζ = 0": [0, 0, 0, 61, 64, 65, 95, 97, 123, 126, 139, 140, 143, 176, 185, 204, 209, 225, 235, 235, 236, 265, 288, 293, 294, 307, 310, 321, 335, 356, 368, 412, 421, 439, 799, 816, 840, 845, 847, 847, 858, 873], "ζ = 1/2*": [28, 40, 74, 82, 87, 96, 96, 128, 130, 135, 136, 140, 166, 184, 190, 193, 200, 206, 223, 235, 242, 245, 267, 281, 300, 302, 315, 320, 334, 354, 388, 418, 426, 436, 794, 826, 828, 843, 844, 849, 860, 883], "ζ = 1": [34, 49, 73, 74, 86, 93, 96, 117, 120, 138, 139, 139, 144, 167, 170, 180, 212, 217, 231, 239, 242, 253, 265, 274, 296, 308, 318, 319, 334, 356, 398, 414, 425, 427, 764, 803, 837, 842, 846, 851, 861, 895]}, "(0, 0, ζ)": {"ζ = 0": [0, 0, 0, 61, 63, 65, 95, 97, 122, 126, 139, 143, 163, 175, 183, 185, 204, 223, 235, 236, 250, 252, 265, 293, 296, 307, 310, 310, 337, 356, 376, 412, 421, 482, 765, 799, 823, 840, 847, 853, 858, 907], "ζ = 1/4*": [9, 33, 60, 63, 65, 66, 92, 96, 113, 131, 139, 150, 163, 168, 172, 176, 211, 221, 233, 241, 249, 254, 271, 287, 295, 303, 310, 315, 343, 354, 374, 411, 421, 479, 766, 798, 824, 839, 846, 852, 859, 907], "ζ = 1/2": [9, 52, 60, 63, 71, 83, 88, 107, 112, 125, 143, 147, 162, 163, 166, 170, 210, 221, 233, 241, 250, 258, 279, 279, 294, 298, 313, 318, 351, 351, 372, 410, 421, 475, 766, 798, 827, 837, 846, 851, 860, 907]}}, "density_of_states": {"bin_width_cm-1": 50, "percent_of_modes": [2, 12, 14, 9, 12, 10, 9, 4, 7, 0, 0, 0, 0, 0, 0, 3, 10, 6, 1]}, "mean_frequency_cm-1": 336, "mean_frequency_by_element_cm-1": {"Y": 184, "Te": 237, "O": 414, "F": 273}, "debye_temperature_of_the_mean_frequency_K": 644, "widest_gap_cm-1": 272, "branch_groups": [{"branches": 34, "range_cm-1": [0, 492], "kinetic_energy_percent": {"O": 49, "F": 18, "Y": 18, "Te": 15}}, {"branches": 8, "range_cm-1": [764, 919], "kinetic_energy_percent": {"O": 91}}], "zero_point_energy_meV_per_atom": 62.4, "vibrational_free_energy_meV_per_atom": {"50 K": 62, "100 K": 59, "200 K": 47, "298 K": 26, "600 K": -76, "1000 K": -265}, "vibrational_entropy_J_per_K_mol_atoms": {"50 K": 2.5, "100 K": 7.5, "200 K": 16.9, "298 K": 24.1, "600 K": 39.2, "1000 K": 51.3}, "isochoric_heat_capacity_J_per_K_mol_atoms": {"50 K": 4.6, "100 K": 10.4, "200 K": 16.5, "298 K": 19.5, "600 K": 23.1, "1000 K": 24.2}, "isochoric_specific_heat_at_298_K_J_per_g_K": 0.456, "mean_on_site_force_constant_N_per_m": {"Y": 225, "Te": 862, "O": 242, "F": 104}, "rms_displacement_along_one_axis_at_298_K_Å": null, "rms_displacement_along_one_axis_at_0_K_Å": null, "rms_displacement_by_axis_at_298_K_Å": null}, "structure": {"cell": {"a": 9.302, "b": 7.248, "c": 6.958, "beta": 106.18}, "sites": [["Y", "4i", 0.202, 0, 0.1125], ["Te", "4i", 0.3494, 0, 0.7083], ["O", "4i", 0.2244, 0, 0.4593], ["O", "4i", 0.4538, 0, 0.2736], ["O", "8j", 0.1942, 0.3149, 0.1386], ["F", "4i", 0.0229, 0, 0.8327]], "relaxed_in": "r²SCAN", "starting_structure": "a calculated one from the Alexandria database"}, "ground_state": {"method": "r²SCAN", "program": "dft", "energy_above_hull_meV_per_atom": 126, "magnetic_order": "none"}, "notes_on_the_results": {"notes": ["No mode is imaginary at the wavevectors that were calculated. Between them the interpolation dips to 8i cm⁻¹ in a few modes, which is probably its own error. Calculated directly at q = (1/4, 0, −1/4), where it gave 7i, the lowest mode is 10 cm⁻¹. At its other dips, calculated directly, the lowest mode is 11 cm⁻¹ at q = (0, 1/4, 0).", "The mode of 9 cm⁻¹ at q = (0, 0, 1/2) is within the calculation's noise of zero, and so might be imaginary.", "The zone's boundary is listed only where a wave doubles the cell. The softest mode there has 51% of its kinetic energy on Te, 27% on O and 18% on Y, and moves the atoms mostly along b. O moves furthest.", "The displacements are unsettled and may be far off, and the sums at 50 to 200 K are less sure than the rest, since they rest on the longest waves, which the interpolation makes too soft.", "The dispersion's lines are in the reciprocal axes of the conventional cell, and run from Γ up to the wave that doubles the primitive cell. A point with * is interpolated, which is least sure for the lowest branches, and can make a real mode imaginary. At ζ = 0 the longitudinal modes have their shift for that direction. Here the interpolation may well make the lowest modes too soft."]}, "run_times": {"this_property": ["r²SCAN single point, 29 runs (14 atoms): from 18 s (4×4×4 k-mesh) to 49 s (80 k-points) on 4 vCPUs (Intel Xeon), summing to 12 min.", "r²SCAN single point, 105 runs: from 7 s (28 atoms, 32 k-points) to 2.3 min (112 atoms, 10 k-points) on 16 vCPUs, summing to 37 min.", "r²SCAN DFPT permittivity and Born charges with their ground state (14 atoms, 48 k-points, further k-points of its own for the field's response): 24 s on 16 vCPUs (Intel Xeon).", "phonopy, phonon spectrum and thermal properties from given force constants (14 atoms): 5 s on 4 vCPUs (AMD EPYC).", "phonopy, phonon density of states from given force constants (14 atoms): 4 s on 4 vCPUs (AMD EPYC).", "phonopy, phonon dispersion from given force constants (14 atoms): 3 s on 4 vCPUs (AMD EPYC).", "Together these used 11 vCPU-hours."]}}